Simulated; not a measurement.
{"formula": "Pb2CuBr5", "space_group": "C2/c", "property": "Bader charges", "method": {"name": "r²SCAN+rVV10, with Bader's analysis of the density", "program": "our DFT code", "known_error": "In our tests on over 100 crystals, our DFT code's and VASP's mean charges of an element differed by 0.01 e in the median, and by about 0.3 e at most, in perchlorates, where our DFT code's match a calculation with all the electrons."}, "notes": ["A Bader charge is not an oxidation state: in a salt it's usually smaller, and in an alloy it also counts how the atoms share the space.", "Our own script averages the atoms' charges, and gives any maximum of the density on a bond between two like atoms of a non-metal or metalloid to those atoms.", "The values leave out spin–orbit coupling.", "The remaining notes are on the crystal's structure and ground state.", "r²SCAN binds monovalent Cu in halides too weakly against divalent Cu and the metal, by 0.3 to 0.5 eV for each Cu atom in our tests against measurement. So it makes the real CuCl, CuBr and CuI unstable, and halides with less Cu too stable.", "r²SCAN+rVV10 puts Cu's and Ag's filled d levels too high, so such a compound's gap is typically 1 to 2 eV too narrow, and can close.", "With spin–orbit coupling a gap in r²SCAN+rVV10 is usually too narrow, so it needn't be nearer the real one than the gap without."], "caution": "The crystal's structure or ground state is in some doubt; see the notes after the results.", "values": {"mean_charges_e": {"Pb": 1.18, "Cu": 0.59, "Br": -0.59}, "mean_basin_volumes_Å3": {"Pb": 26.3, "Cu": 16.0, "Br": 39.7}}, "structure": {"cell": {"a": 11.126, "b": 11.093, "c": 11.055, "beta": 120.97}, "sites": [["Pb", "4a", 0, 0, 0], ["Pb", "4c", 0.25, 0.25, 0], ["Cu", "4e", 0, 0.3803, 0.25], ["Br", "4e", 0, 0.8695, 0.25], ["Br", "8f", 0.0975, 0.2341, 0.1557], ["Br", "8f", 0.1981, 0.4818, 0.4379]], "relaxed_in": "r²SCAN+rVV10", "starting_structure": "a calculated one from the Alexandria database"}, "ground_state": {"method": "r²SCAN+rVV10", "program": "our DFT code", "energy_above_hull_meV_per_atom": 123, "magnetic_order": "none"}, "notes_on_the_results": {"notes": ["The basins leave out 9% of the cell, where the density is under 0.001 electrons per bohr³.", "The remaining notes are on the crystal's structure and ground state.", "The crystal's relaxation moved far from the starting structure."]}, "run_times": {"this_property": ["Our DFT code, r²SCAN+rVV10 single point with Bader charges (16 atoms, 64 k-points): 21 s on 16 vCPUs (Intel Xeon)."]}}